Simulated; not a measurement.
{"formula": "CsAgHfTe3", "space_group": "P2_1/m", "property": "point defect", "of": {"defect": "Cs vacancy"}, "method": {"name": "DD-RSH-CAM supercell at one k-point, with the atoms held where r²SCAN+rVV10 left them after a search in PBEsol, and corrected for its size", "program": "VASP 6.6.1, with our DFT code for the band gap and the permittivities, and pydefect 0.10.1 for the correction"}, "notes": ["Charges from +1 to −1 were calculated, in a supercell of 48 atoms whose images lie 11.3 Å apart. There, at one mean-value k-point, away from Γ, VASP relaxed five defect structures with PBEsol, and then, with r²SCAN+rVV10, the best at each charge that the defect held. A relaxation stops, often at its first step in the second functional, once it is predicted to gain under 4 meV more in the first or 8 meV in the second, and that gain is counted. One that runs out of steps may have up to 50 meV left. The size correction (after Kumagai and Oba) uses a static permittivity of 8 to 24 by axis, from our DFT code's perturbation theory with r²SCAN. That functional gives this crystal a direct gap of only 0.49 eV, so the permittivity is a rough one, from a coarse k-mesh that avoids the points of high symmetry.", "A shallow level's depth isn't the hybrid's own, since the model takes its mass and permittivity from the study in r²SCAN.", "The remaining notes are on the crystal's structure and ground state.", "r²SCAN+rVV10 puts Cu's and Ag's filled d levels too high, so such a compound's gap is typically 0.6 to 1.1 eV too narrow, and can close.", "With spin–orbit coupling a gap in r²SCAN+rVV10 is usually too narrow, so it needn't be nearer the real one than the gap without."], "caution": "Some of these results are doubtful; see the notes after them.", "structure": {"cell": {"a": 9.495, "b": 4.231, "c": 10.968, "beta": 113.51}, "sites": [["Cs", "2e", 0.2496, 0.25, 0.2774], ["Ag", "2e", 0.0723, 0.25, 0.6004], ["Hf", "2e", 0.6935, 0.25, 0.1632], ["Te", "2e", 0.1119, 0.25, 0.8663], ["Te", "2e", 0.5338, 0.25, 0.8705], ["Te", "2e", 0.7472, 0.25, 0.4348]], "relaxed_in": "r²SCAN+rVV10", "starting_structure": "a calculated one, made by putting other elements into a structure from the Materials Project or the Crystallography Open Database and relaxing it with the learned potential PET-OMat"}, "values": {"host_band_gap_eV": 0.96, "stable_charges": [0, -1], "transition_levels": [{"charges": "0/-1", "above_valence_band_eV": 0.03, "below_conduction_band_eV": 0.93, "kind": "shallow acceptor"}]}, "ground_state": {"method": "r²SCAN+rVV10", "program": "our DFT code", "energy_above_hull_meV_per_atom": 0, "magnetic_order": "none"}, "notes_on_the_results": {"notes": ["Those differ slightly, which adds to the error of any difference between the runs, and can by itself fail a check.", "VASP then ran DD-RSH-CAM on two of the defect's structures and on the perfect cell, with the atoms held. Those are the states that were stable in r²SCAN or might become so, and the hybrid hasn't tested any other charge. The valence-band top is the perfect cell's highest level, moved by r²SCAN's step from its k-point to the true top, and the gap of 1.0 eV is DD-RSH-CAM's by our DFT code. These values leave out spin–orbit coupling, which narrows the ground state's gap by 0.13 eV. DD-RSH-CAM's share of exact exchange falls from 100% at short range to 12% at long range, which is the inverse of the crystal's electronic permittivity, and is half way between at 0.4 Å. Where a band edge is made of d levels whose shell isn't full, DD-RSH-CAM's gap can be far too wide: by 1 to 3 eV in the monoxides from MnO to NiO (Liu et al., 2020, J. Phys.: Condens. Matter 32, 015502). In our tests it is 0.7 eV too wide in TiO₂, whose shell is empty, and in LiCoO₂, whose cobalt has no moment, it is 6.5 eV where HSE06 gives 4.2.", "As the Fermi level rises through the gap, the defect's charge goes from 0 to −1. (0/−1) is shallow: no deeper state of its hole was found, and a hydrogen-like model with a calculated band mass of 0.41 free-electron masses binds it by roughly 0.031 eV. No positive state was found to be stable in the gap.", "Counting from the valence-band top, the study from r²SCAN+rVV10's energies, in HSE06's gap of 0.8 eV, has (0/−1) shallow, about 0.031 eV from the valence-band top by a hydrogen-like model.", "At a charge of −1, its 8 nearest Te (at first 3.74 to 4.34 Å away) move by under 0.05 Å on average, its 2 nearest Cs (at first 4.23 Å away) move about 0.2 Å inwards, and its 3 nearest Ag (at first 4.35 to 4.49 Å away) move about 0.05 Å outwards.", "In DD-RSH-CAM some of the charge is in a band at a charge of 0, so that state is left out.", "These further numbers aren't settled. A state at a charge of 0 isn't counted, since some of the charge is in a band. If it is counted, then by DD-RSH-CAM's own states, at 0 and −1, (0/−1) lies 0.01 eV inside the valence band. The energy of so spread a hole depends on the cell. At its one k-point, the perfect crystal's highest filled level lies 0.41 eV below the valence-band top, and the hole gains up to 0.19 eV by exchange with itself."], "on_the_method": {"known_error": "This sort of defect wasn't checked systematically, but donors' levels deeper than 0.1 eV were 0.4 eV from measured ones on average, and anion vacancies' 0.2 eV."}}, "run_times": {"this_property": ["Our DFT code, r²SCAN DFPT permittivity and Born charges with their ground state (12 atoms, 120 k-points, further k-points of its own for the field's response): 4.7 min on 16 vCPUs (Intel Xeon).", "Our DFT code, RPA@r²SCAN dielectric matrix at one q-point with its ground state (12 atoms, 2 k-points, 1,686 empty bands, 150 eV screening cutoff): 95 s on 16 vCPUs (Intel Xeon).", "Our DFT code, DD-RSH-CAM single point, 2 runs (12 atoms, 48 k-points): 2.7 to 3.1 min each on 32 vCPUs (Intel Xeon).", "Our DFT code, r²SCAN single point (12 atoms, 24 k-points): 13 s on 4 vCPUs (Intel Xeon).", "Our DFT code, r²SCAN single point (12 atoms, 120 k-points): 12 s on 16 vCPUs (Intel Xeon).", "Our DFT code, r²SCAN single point with band energies (12 atoms, 60 k-points, bands at 118 k-points): 37 s on 16 vCPUs (Intel Xeon).", "Our DFT code, r²SCAN single point with band energies, 2 runs (12 atoms): 26 s (48 k-points, bands at 4 k-points) and 41 s (60 k-points, bands at 21 k-points) on 4 vCPUs (Intel Xeon).", "Our DFT code, HSE06 single point, 2 runs (12 atoms, 48 k-points): 2.1 to 2.3 min each on 32 vCPUs (Intel Xeon).", "Our DFT code, r²SCAN DFPT permittivity and Born charges with their ground state (12 atoms, 30 k-points): 3.0 min on 16 vCPUs (AMD EPYC).", "Our DFT code, r²SCAN DFPT Γ-point phonons with their ground state (12 atoms, 30 k-points): 29 min on 16 vCPUs (Intel Xeon).", "pydefect, finite-size charge corrections, 5 runs: 2 to 3 s each on 4 vCPUs (Intel Xeon), summing to 11 s.", "Its runs, timed or not, include those on the perfect crystal, and the semilocal search for the defect's structures."]}}